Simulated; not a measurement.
{"series": "Na on Cd's site in different crystals", "what_changes": "the host, in order of its band gap", "about": "These values are gathered from the members' own records, and the series may have further members that aren't given here. A pair of members is compared in the methods that have both. The methods disagree on it if two put it in opposite orders, each by more than any stated margin, and it's otherwise too close to tell if one is within that margin. Signs are counted likewise. A percentage is null where the mean size is within the margin. Agreement between methods doesn't show that they're right.", "quantities": [{"quantity": "the donor level, at which it stops being positive, in eV below the conduction-band bottom", "methods_and_checks": ["Each member is one guest atom in a supercell at one k-point, corrected for the cell's size, and usually by a larger cell in r²SCAN, which in narrow gaps has four. With VASP its structures were searched for in PBEsol and relaxed in r²SCAN, with rVV10 where that is named. The hybrids HSE06 and DD-RSH-CAM, in our DFT code, start mainly from those and from each other's, and r²SCAN's levels are set against HSE06's band edges, so the three aren't independent. Spin–orbit coupling is left out. Where an element has several sites, members may be on different ones. A value that isn't settled is left out, and the members' own records have further doubts. On 104 measured levels r²SCAN was 14% of the gap off on average, which passed our mark. It missed on 3d metals on a site and in Ge. On 105 measured levels HSE06 was 13% of the gap off on average, which passed our mark. It missed on 3d metals on a site, on interstitials and in Ge. On 98 measured levels DD-RSH-CAM was 16% of the gap off on average, which passed our mark. It missed on 3d metals on a site, on interstitials, in Ge, on single acceptors, on interstitial hydrogen and on 3d metals. The tests of the method as it's run here weren't blind: the calculation, and our rules for which values count, were refined after results on those cases had been seen, though nothing was fitted to them. In earlier blind tests against measurement, all three passed our mark on hydrogen and missed it on single donors, and r²SCAN passed it on 3d metals and missed it on single acceptors. A level in the gap is never negative, so the tally of signs says nothing here."], "members": [{"member": "CdSe (P6_3mc)", "note": "It is (+1/−1) in DD-RSH-CAM. None was found in r²SCAN+rVV10.", "HSE06": 1.51, "DD-RSH-CAM": 1.77}, {"member": "CdTe (F-43m)", "note": "It is (+1/−1) in DD-RSH-CAM. None is counted, though there may be one, in r²SCAN+rVV10 and HSE06.", "DD-RSH-CAM": 1.86}, {"member": "CdS (F-43m)", "note": "It is (+1/−1) in DD-RSH-CAM. It isn't settled in r²SCAN and HSE06.", "DD-RSH-CAM": 1.97}, {"member": "CdS (P6_3mc)", "note": "It is (+1/−1) in DD-RSH-CAM. It isn't settled in r²SCAN+rVV10 and HSE06.", "DD-RSH-CAM": 2.15}, {"member": "Mg3CdTe4 (P-43m)", "note": "None is counted, though there may be one, in r²SCAN+rVV10.", "HSE06": 2.65, "DD-RSH-CAM": 2.94}], "agreement": {"margin": 0.05, "HSE06 against DD-RSH-CAM": {"on_each_member's_sign": {"agree": 2, "disagree": 0}, "on_each_pair's_order": {"agree": 1, "disagree": 0}, "mean_difference": -0.275, "mean_absolute_difference_as_percent_of_the_mean_size": 11.7, "mean_absolute_difference_in_changes_between_members_as_percent_of_their_mean_size": 2.6}}}, {"quantity": "the acceptor level, at which it turns negative, in eV above the valence-band top", "methods_and_checks": ["Each member is one guest atom in a supercell at one k-point, corrected for the cell's size, and usually by a larger cell in r²SCAN, which in narrow gaps has four. With VASP its structures were searched for in PBEsol and relaxed in r²SCAN, with rVV10 where that is named. The hybrids HSE06 and DD-RSH-CAM, in our DFT code, start mainly from those and from each other's, and r²SCAN's levels are set against HSE06's band edges, so the three aren't independent. Spin–orbit coupling is left out. Where an element has several sites, members may be on different ones. A value that isn't settled is left out, and the members' own records have further doubts. On 104 measured levels r²SCAN was 14% of the gap off on average, which passed our mark. It missed on 3d metals on a site and in Ge. On 105 measured levels HSE06 was 13% of the gap off on average, which passed our mark. It missed on 3d metals on a site, on interstitials and in Ge. On 98 measured levels DD-RSH-CAM was 16% of the gap off on average, which passed our mark. It missed on 3d metals on a site, on interstitials, in Ge, on single acceptors, on interstitial hydrogen and on 3d metals. The tests of the method as it's run here weren't blind: the calculation, and our rules for which values count, were refined after results on those cases had been seen, though nothing was fitted to them. In earlier blind tests against measurement, all three passed our mark on hydrogen and missed it on single donors, and r²SCAN passed it on 3d metals and missed it on single acceptors. A level in the gap is never negative, so the tally of signs says nothing here."], "members": [{"member": "CdSe (P6_3mc)", "note": "It is (+1/−1) in DD-RSH-CAM. A hydrogen-like model gives it in r²SCAN+rVV10 and HSE06.", "r²SCAN+rVV10": 0.1, "HSE06": 0.1, "DD-RSH-CAM": 0.33}, {"member": "CdTe (F-43m)", "note": "It is (+1/−1) in DD-RSH-CAM. A hydrogen-like model gives it in HSE06. It rests on a trapped carrier's orbital in r²SCAN+rVV10.", "r²SCAN+rVV10": 0.16, "HSE06": 0.07, "DD-RSH-CAM": 0.11}, {"member": "CdS (F-43m)", "note": "It is (+1/−1) in DD-RSH-CAM. It rests on a trapped carrier's orbital in r²SCAN. It isn't settled in HSE06.", "r²SCAN": 0.41, "DD-RSH-CAM": 0.71}, {"member": "CdS (P6_3mc)", "note": "It is (+1/−1) in DD-RSH-CAM. It rests on a trapped carrier's orbital in r²SCAN+rVV10. It isn't settled in HSE06.", "r²SCAN+rVV10": 0.32, "DD-RSH-CAM": 0.66}, {"member": "Mg3CdTe4 (P-43m)", "note": "It rests on a trapped carrier's orbital in r²SCAN+rVV10.", "r²SCAN+rVV10": 0.67, "HSE06": 0.31, "DD-RSH-CAM": 0.58}], "agreement": {"margin": 0.05, "all methods": {"on_each_member's_sign": {"agree": 5, "disagree": 0}, "on_each_pair's_order": {"agree": 4, "disagree": 2}}, "r²SCAN+rVV10 against DD-RSH-CAM": {"on_each_member's_sign": {"agree": 4, "disagree": 0}, "on_each_pair's_order": {"agree": 4, "disagree": 2}, "mean_difference": -0.107, "mean_absolute_difference_as_percent_of_the_mean_size": 42.3, "mean_absolute_difference_in_changes_between_members_as_percent_of_their_mean_size": 82.6}, "HSE06 against DD-RSH-CAM": {"on_each_member's_sign": {"agree": 3, "disagree": 0}, "on_each_pair's_order": {"agree": 2, "disagree": 0, "too_close_to_tell": 1}, "mean_difference": -0.18, "mean_absolute_difference_as_percent_of_the_mean_size": 52.9, "mean_absolute_difference_in_changes_between_members_as_percent_of_their_mean_size": 48.9}}}, {"quantity": "formation energy from the elements at 0 K, with the Fermi level in mid-gap, in eV", "methods_and_checks": ["The guest comes from its element at 0 K, and any atom that it replaces returns to its own, so no compound limits their chemical potentials. The Fermi level is in the middle of HSE06's gap, and each method has its own lowest charge there. The elements have r²SCAN's structures and magnetic orders in each method, but for weak moments and moves worth under 0.05 eV, and any change that r²SCAN found in a larger supercell is added in each. Unless it's noted otherwise, the r²SCAN and rev-vdW-DF2 values are VASP's, shifted by our DFT code's difference from it on single points in r²SCAN. The HSE06 value comes from the same code and supercells as its levels, with no dispersion forces. The rev-vdW-DF2 value comes from single points in VASP on r²SCAN's structures and spins, at each charge within 0.5 eV of the lowest in r²SCAN. HSE06's and rev-vdW-DF2's formation energies haven't been checked against measurements."], "members": [{"member": "CdSe (P6_3mc)", "r²SCAN+rVV10": 0.2, "HSE06": 0.4, "rev-vdW-DF2": 0.26}, {"member": "CdTe (F-43m)", "r²SCAN+rVV10": -0.07, "HSE06": 0.14, "rev-vdW-DF2": 0.0}, {"member": "CdS (F-43m)", "r²SCAN": 0.33, "rev-vdW-DF2": 0.29}, {"member": "CdS (P6_3mc)", "r²SCAN+rVV10": 0.24, "rev-vdW-DF2": 0.23}, {"member": "Mg3CdTe4 (P-43m)", "r²SCAN+rVV10": -0.18, "HSE06": 0.0, "rev-vdW-DF2": -0.09}], "agreement": {"margin": 0.1, "all methods": {"on_each_member's_sign": {"agree": 3, "disagree": 0, "too_close_to_tell": 2}, "on_each_pair's_order": {"agree": 4, "disagree": 0, "too_close_to_tell": 2}}, "r²SCAN+rVV10 against rev-vdW-DF2": {"on_each_member's_sign": {"agree": 2, "disagree": 0, "too_close_to_tell": 2}, "on_each_pair's_order": {"agree": 4, "disagree": 0, "too_close_to_tell": 2}, "mean_difference": -0.0525, "mean_absolute_difference_as_percent_of_the_mean_size": 39.7, "mean_absolute_difference_in_changes_between_members_as_percent_of_their_mean_size": 24.2}, "HSE06 against rev-vdW-DF2": {"on_each_member's_sign": {"agree": 1, "disagree": 0, "too_close_to_tell": 2}, "on_each_pair's_order": {"agree": 2, "disagree": 0, "too_close_to_tell": 1}, "mean_difference": 0.123, "mean_absolute_difference_as_percent_of_the_mean_size": 105.7, "mean_absolute_difference_in_changes_between_members_as_percent_of_their_mean_size": 14.3}}}]}